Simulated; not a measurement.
{"formula": "ZnS", "space_group": "P3m1", "property": "effective masses", "method": {"name": "r²SCAN without spin–orbit coupling or phonons, as the bare bands' conductivity masses, averaged over each edge's carriers at 300 K", "program": "The DFT code and BoltzTraP2 26.3.1", "known_error": "In our tests against HSE06 with spin–orbit coupling, r²SCAN's mean masses were 8% off for the electrons of 12 semiconductors and 13% off for the holes of nine, which were mostly too light."}, "notes": ["A carrier's mass is the harmonic mean over directions.", "The distance to the next band is the least at one k-point, among the states within 0.1 eV of the edge.", "Spin–orbit coupling splits a degenerate valence top, and can make the holes' density-of-states mass lighter.", "The remaining notes are on the crystal's structure and ground state.", "The gap in r²SCAN is typically 20 to 30% too narrow, by our tests."], "structure": {"cell": {"a": 3.81, "c": 43.599}, "sites": [["Zn", "1a", 0, 0, 0], ["Zn", "1a", 0, 0, 0.1429], ["Zn", "1a", 0, 0, 0.2859], ["Zn", "1a", 0, 0, 0.5001], ["Zn", "1a", 0, 0, 0.7143], ["Zn", "1b", "1/3", "2/3", 0.2144], ["Zn", "1b", "1/3", "2/3", 0.4286], ["Zn", "1b", "1/3", "2/3", 0.5716], ["Zn", "1b", "1/3", "2/3", 0.7857], ["Zn", "1b", "1/3", "2/3", 0.9287], ["Zn", "1c", "2/3", "1/3", 0.0715], ["Zn", "1c", "2/3", "1/3", 0.3573], ["Zn", "1c", "2/3", "1/3", 0.643], ["Zn", "1c", "2/3", "1/3", 0.8572], ["S", "1a", 0, 0, 0.0894], ["S", "1a", 0, 0, 0.2324], ["S", "1a", 0, 0, 0.4465], ["S", "1a", 0, 0, 0.6608], ["S", "1a", 0, 0, 0.9465], ["S", "1b", "1/3", "2/3", 0.1608], ["S", "1b", "1/3", "2/3", 0.3751], ["S", "1b", "1/3", "2/3", 0.5181], ["S", "1b", "1/3", "2/3", 0.7322], ["S", "1b", "1/3", "2/3", 0.8751], ["S", "1c", "2/3", "1/3", 0.0179], ["S", "1c", "2/3", "1/3", 0.3037], ["S", "1c", "2/3", "1/3", 0.5894], ["S", "1c", "2/3", "1/3", 0.8036]], "relaxed_in": "r²SCAN", "starting_structure": "a calculated one from the Materials Project"}, "values": {"electron_mass_mₑ": 0.21, "electron_masses_by_direction_mₑ": {"in the ab plane": 0.21, "along c": 0.2}, "electron_density_of_states_mass_mₑ": 0.2, "effective_density_of_conduction_states_at_300_K_per_cm3": 2.2e+18, "conduction_bottom_at": "Γ", "distance_to_the_next_conduction_band_eV": 0.02, "hole_mass_mₑ": 1.3, "hole_masses_by_direction_mₑ": {"in the ab plane": 1.1, "along c": 1.9}, "hole_density_of_states_mass_mₑ": 1.9, "effective_density_of_valence_states_at_300_K_per_cm3": 6.4e+19, "valence_top_at": "Γ", "distance_to_the_next_valence_band_eV": 0.0}, "measured": ["Measured on ZnS (phase not stated): electron mass 0.28 m_e (at Γ).", "Measured on ZnS (wurtzite, P63mc): electron mass 0.27 m_e (in the basal plane).", "Measured on ZnS (wurtzite, P63mc): electron mass 0.28 m_e (along c).", "Measured on ZnS (wurtzite, P63mc): electron mass 0.28 m_e (in the basal plane).", "Measured on ZnS (hexagonal (C6v)): electron mass 0.28 m_e (single crystal).", "Measured on ZnS (phase not stated): hole mass 0.59 m_e.", "Measured on ZnS (P63mc): hole mass 0.49 m_e (in the basal plane, top).", "Measured on ZnS (hexagonal): hole mass 1.4 m_e (along c, heavy hole).", "Measured on ZnS (wurtzite, P63mc): hole mass 1.4 m_e (along c).", "Measured on ZnS (wurtzite, P63mc): hole mass 0.49 m_e (in the basal plane, 298 K)."], "ground_state": {"method": "r²SCAN", "program": "dft", "energy_above_hull_meV_per_atom": 0, "magnetic_order": "none"}, "notes_on_the_results": {"notes": ["Two bands meet at the valence top."]}, "run_times": {"this_property": ["r²SCAN single point with band energies, 6 runs (28 atoms, 36 k-points): from 14 s (bands at 16 k-points) to 97 s (bands at 320 k-points) on 16 vCPUs (AMD EPYC), summing to 5.0 min.", "BoltzTraP2, band interpolation and Boltzmann transport (28 atoms, 21 bands, 205 irreducible k-points): 15 s on 4 vCPUs (AMD EPYC).", "Together these used 81 vCPU-minutes."]}}